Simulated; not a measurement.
{"formula": "Y3SiS2", "space_group": "Immm", "property": "surface energy and work function", "of": {"face": "(0 1 1)", "termination": "half a plane of Y, with S at 0.86 Å, Y at 1.72 Å and Si at 2.55 Å beneath it as cut"}, "method": {"name": "r²SCAN on a slab", "program": "dft", "known_error": "In our r²SCAN tests, work functions were 0.2 eV too low on average and up to 0.7 (37 faces of 16 crystals), and five elements' mean surface energies within 21% of measurement; compounds' are untested."}, "notes": ["The surface stress is rough: in our test on one face of a metal, it went from 0.8 to 1.9 N/m with the mesh and the thickness.", "The cut leaves half of one plane on each side, and a face that ends in a whole plane can have very different values.", "The cut breaks 15.0 Y–S (2.82 to 2.84 Å) and 3.8 Y–Si (2.82 Å) bonds per nm², for the two new faces together.", "The slab is bare and stoichiometric. A learned potential (PET-OMat) chose its cut and starting positions, from which r²SCAN relaxed it. A reconstruction may have been missed, and no other thickness was tried."], "values": {"surface_energy_J_per_m2": 1.29, "work_function_eV": 1.85, "tensile_surface_stress_averaged_over_directions_N_per_m": -0.2, "outer_atoms_move_out_from_slab_middle_A": {"Y": -0.32}}, "structure": {"cell": {"a": 4.006, "b": 5.639, "c": 12.016}, "sites": [["Y", "2a", 0, 0, 0], ["Y", "4i", 0, 0, 0.336], ["Si", "2d", 0.5, 0, 0.5], ["S", "4j", 0.5, 0, 0.1675]], "relaxed_in": "r²SCAN", "starting_structure": "a calculated one from the Materials Project", "slab": {"atoms": 36, "thickness_A": 15.3, "surface_cell": {"a": 6.93, "b": 8.01, "gamma": 106.8}}}, "ground_state": {"method": "r²SCAN", "program": "dft", "energy_above_hull_meV_per_atom": 0, "magnetic_order": "none"}, "notes_on_the_results": {"notes": ["Another cut of this face gives 1.19 J/m², as the mean of its two sides."]}, "run_times": {"this_property": ["The learned potential PET-OMat, first guess at the structure, which DFT may not use (6 atoms): 8 s on 4 vCPUs (AMD EPYC).", "The learned potential PET-OMat, screening and relaxations of candidate slabs, 3 runs (at most 112 atoms): from 18 s (1 face) to 1.9 min (14 faces) on 16 vCPUs (AMD EPYC), summing to 2.7 min.", "r²SCAN relaxation in a fixed cell, 4 runs (cell with vacuum): from 20 s (18 atoms, 63 k-points, 5 steps) to 2.4 min (36 atoms, 30 k-points, 6 steps) on 16 vCPUs (Intel Xeon), summing to 5.3 min.", "r²SCAN single point, 8 runs: from 9 s (6 atoms, 2,300 k-points) to 82 s (36 atoms, 56 k-points, cell with vacuum) on 16 vCPUs, summing to 4.5 min.", "Together these used 3.3 vCPU-hours.", "These runs were for 4 cuts of its faces together."]}}